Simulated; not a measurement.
{"formula": "Ni3Mo2O8(SeO3)", "space_group": "P-1", "property": "surface energy and band edges", "of": {"face": "(0 1 0)", "termination": "half a plane of O, with Se at 0.84 Å beneath it as cut"}, "method": {"name": "r²SCAN+U (U = 2.4 eV on Ni and 2.7 eV on Mo) on a slab, with HSE06 for the band edges that are marked so", "program": "dft", "known_error": "Magnets with a gap are untested, and on ten faces of other crystals ionisation energies were on average 0.8 eV too low in r²SCAN and 0.4 eV off in HSE06, and up to 1.7 and 1.1 too low. No slab in those tests had a U."}, "notes": ["The slab was started in the crystal's magnetic order, and no other was tried at the face.", "The moments are sizes, for each element's outermost atoms, however deep those lie. Each is within a sphere whose radius is about 0.4 of its atom's shortest bond, so a change in that bond at the face changes the value by that alone.", "The cut leaves half of one plane on each side, and a face that ends in a whole plane can have very different values.", "The cut breaks 9.3 Ni–O (1.98 to 2.04 Å) bonds per nm², for the two new faces together.", "With a U, the d or f electrons at a face may have several states, and no other was sought.", "The slab is bare and stoichiometric. A learned potential (PET-OMat) chose its cut and starting positions, from which r²SCAN+U relaxed it, with its middle held. A reconstruction may have been missed.", "The remaining notes are on the crystal's structure and ground state.", "In our tests on oxides of divalent Mn or Ni, the gap in r²SCAN with a U was mostly too narrow, by up to 1.8 eV.", "r²SCAN+U can choose the wrong magnetic order, or give one to a crystal that really has none."], "caution": "The crystal's structure or ground state is in some doubt; see the notes after the results.", "values": {"surface_energy_J_per_m2": 0.61, "ionisation_energy_eV": 7.55, "electron_affinity_eV": 4.9, "ionisation_energy_hse06_eV": 8.18, "electron_affinity_hse06_eV": 4.66, "gap_at_face_eV": 2.65, "tensile_surface_stress_averaged_over_directions_N_per_m": 1.3, "outer_atoms_move_out_from_slab_middle_A": {"O": 0.03}, "moment_within_spheres_of_topmost_atoms_μB": {"Ni": 1.67}, "their_moment_within_spheres_in_the_crystal_μB": {"Ni": 1.69}}, "structure": {"cell": {"a": 6.47, "b": 6.474, "c": 9.998, "alpha": 74.05, "beta": 86.36, "gamma": 84.83}, "sites": [["Ni", "2i", 0.037, 0.3052, 0.1268], ["Ni", "2i", 0.2281, 0.6858, 0.6135], ["Ni", "2i", 0.3317, 0.322, 0.8699], ["Mo", "2i", 0.1126, 0.711, 0.2331], ["Mo", "2i", 0.2146, 0.2842, 0.4993], ["Se", "2i", 0.4679, 0.8559, 0.8196], ["O", "2i", 0.0108, 0.3621, 0.9124], ["O", "2i", 0.066, 0.9871, 0.1908], ["O", "2i", 0.086, 0.3432, 0.3248], ["O", "2i", 0.1248, 0.6506, 0.4343], ["O", "2i", 0.203, 0.0079, 0.557], ["O", "2i", 0.2177, 0.3515, 0.6736], ["O", "2i", 0.2837, 0.6668, 0.816], ["O", "2i", 0.3317, 0.9944, 0.9163], ["O", "2i", 0.3543, 0.3084, 0.0713], ["O", "2i", 0.3736, 0.6702, 0.1951], ["O", "2i", 0.4706, 0.3191, 0.4436]], "relaxed_in": "r²SCAN+U (U = 2.4 eV on Ni and 2.7 eV on Mo)", "starting_structure": "a measured one from the Crystallography Open Database", "slab": {"atoms": 102, "thickness_A": 18.6, "surface_cell": {"a": 6.47, "b": 10.0, "gamma": 93.6}}}, "ground_state": {"method": "r²SCAN+U", "program": "dft", "energy_above_hull_meV_per_atom": 0, "magnetic_order": "ferromagnetic", "kind_of_order_is_decided_in_this_method": false}, "notes_on_the_results": {"notes": ["Another cut of this face gives 0.55 J/m².", "The remaining notes are on the crystal's structure and ground state.", "The magnetic order is undecided, since the lowest states are too close to rank with confidence.", "The gap depends on the order: in r²SCAN+U and on the same k-points, another state, with opposed spins and no net moment, has a gap that is 0.14 eV wider."]}, "run_times": {"this_property": ["The learned potential PET-OMat, first guess at the structure, which DFT may not use (34 atoms): 11 s on 4 vCPUs (AMD EPYC).", "The learned potential PET-OMat, screening and relaxations of candidate slabs, 4 runs: from 2.2 min (at most 96 atoms, 1 face) to 6.3 min (at most 200 atoms, 6 faces) on 16 vCPUs, summing to 16 min.", "r²SCAN+U relaxation in a fixed cell, 8 runs (spin-polarised, cell with vacuum): from 49 s (68 atoms, 6 k-points, 5 steps) to 2.0 min (102 atoms, 6 k-points, 5 steps) on 16 vCPUs (AMD EPYC), summing to 12 min.", "r²SCAN+U single point, 15 runs (spin-polarised): from 19 s (68 atoms, 4 k-points, cell with vacuum) to 3.0 min (102 atoms, 16 k-points, cell with vacuum) on 16 vCPUs (AMD EPYC), summing to 18 min.", "r²SCAN+U single point with band energies, 5 runs (spin-polarised): from 17 s (34 atoms, 24 k-points, bands at 1 k-point) to 7.7 min (102 atoms, 12 k-points, bands at 17 k-points, cell with vacuum) on 16 vCPUs (AMD EPYC), summing to 20 min.", "HSE06 single point with band energies (34 atoms, 24 k-points, bands at 4 k-points, spin-polarised): 79 s on 32 vCPUs (AMD EPYC).", "HSE06 single point, 4 runs (68 atoms, 4 k-points, spin-polarised, cell with vacuum): 2.5 to 5.7 min each on 16 vCPUs, summing to 15 min.", "Together these used 22 vCPU-hours.", "These runs were for 4 cuts of its faces together."]}}